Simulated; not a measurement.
{"formula": "Tl3CrS3", "space_group": "P2_1/m", "property": "effective masses", "method": {"name": "r²SCAN+rVV10 without spin–orbit coupling or phonons, as the bare bands' conductivity masses, averaged over each edge's carriers at 300 K", "program": "The DFT code and BoltzTraP2 26.3.1", "known_error": "We have no test on magnets, whose masses depend strongly on the functional."}, "notes": ["A carrier's mass is the harmonic mean over directions.", "The distance to the next band is the least at one k-point, among the states within 0.1 eV of the edge.", "Spin–orbit coupling on its heavy atoms can change the masses markedly.", "The moments are held in their order, which a real crystal may have lost at 300 K. Another order, even of nearly the same energy, can halve or double a heavy mass.", "The remaining notes are on the crystal's structure and ground state.", "Without a U, the gap in r²SCAN+rVV10 of a compound with moments on an open d shell can be several times too narrow.", "r²SCAN+rVV10 can choose the wrong magnetic order, or give one to a crystal that really has none."], "caution": "Some of these results are doubtful; see the notes after them.", "structure": {"cell": {"a": 8.212, "b": 3.708, "c": 11.001, "beta": 91.56}, "sites": [["Tl", "2e", 0.1116, 0.25, 0.3526], ["Tl", "2e", 0.1429, 0.25, 0.8696], ["Tl", "2e", 0.6587, 0.25, 0.8798], ["Cr", "2e", 0.6092, 0.25, 0.3882], ["S", "2e", 0.1902, 0.25, 0.6057], ["S", "2e", 0.5849, 0.25, 0.6051], ["S", "2e", 0.5973, 0.25, 0.1643]], "relaxed_in": "r²SCAN+rVV10", "starting_structure": "a calculated one from the Alexandria database"}, "values": {"electron_mass_mₑ": 0.31, "electron_masses_by_direction_mₑ": {"at 14° from the normal to the ab plane": 0.23, "along b": 0.27, "at 14° from a": 0.58}, "electron_density_of_states_mass_mₑ": 0.51, "effective_density_of_conduction_states_at_300_K_per_cm3": 9e+18, "distance_to_the_next_conduction_band_of_its_spin_eV": 0.0, "hole_mass_mₑ": 0.42, "hole_masses_by_direction_mₑ": {"normal to the bc plane": 0.21, "along b": 0.44, "along c": 5.0}, "hole_density_of_states_mass_mₑ": 0.62, "effective_density_of_valence_states_at_300_K_per_cm3": 1.2e+19, "distance_to_the_next_valence_band_of_its_spin_eV": 0.21}, "ground_state": {"method": "r²SCAN+rVV10", "program": "dft", "energy_above_hull_meV_per_atom": 10, "magnetic_order": "antiferromagnetic", "kind_of_order_is_decided_in_this_method": false}, "notes_on_the_results": {"notes": ["The real crystal may be a metal, without these band edges.", "The magnetic cell is twice as large as the crystal's primitive cell. That folds the bands, so the next band can be the same one, brought from another wavevector.", "The remaining notes are on the crystal's structure and ground state.", "The magnetic order is undecided, since the lowest states are too close to rank with confidence.", "The gap depends on the order: in r²SCAN+rVV10 and on the same k-points, another state, with a net moment of 3.0 μB per formula unit, has a gap that is 0.06 eV narrower."]}, "run_times": {"this_property": ["r²SCAN+rVV10 single point with band energies, 7 runs (28 atoms, 60 k-points, spin-polarised): from 38 s (bands at 1 k-point) to 3.6 min (bands at 177 k-points) on 16 vCPUs, summing to 16 min.", "BoltzTraP2, band interpolation and Boltzmann transport (28 atoms, 12 bands, 669 irreducible k-points): 13 s on 4 vCPUs (Intel Xeon).", "Together these used 4.2 vCPU-hours."]}}